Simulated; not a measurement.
{"formula": "KSr2YBr8", "space_group": "P2/m", "property": "orbital make-up of the electronic states", "method": {"name": "r²SCAN+rVV10, with Löwdin's projections of the states", "program": "our DFT code", "known_error": "In our tests on 61 crystals, our DFT code and VASP agreed within 0.05 eV on a centre and 1 point on a share nine times in ten, but another choice of orbitals often changes a share by 10 to 60% of itself, and typically moves a centre by 0.1 eV, or by 0.3 for an early metal's d and 0.7 for a metal's p."}, "notes": ["Our DFT code projects the states on free atoms' orbitals, made orthogonal by Löwdin's method, and our own script averages over energy, so counts and shares are approximate.", "A shell's centre is the mean energy of the middle 80% of its filled states, over all its element's atoms, and its marks are the means around their 10% and 90% points. Its count includes its share of the bonds, so a formally empty shell has one too.", "Energies are from the valence-band top, and states are counted down to −17 eV. A shell may have gaps between its marks, so its centre is a mean and needn't be a level. Weight in a distant band can pull a mark far out, and the centre too.", "The shares of the highest filled and the lowest empty state are means over any states that are degenerate with them. Those within 0.3 eV can differ, since a flatter band nearby can outweigh that state.", "The rest of the states lies in shells that aren't named, such as most elements' outer s, or in no orbital, as between the atoms. Most metals' empty p shells aren't projected on, so their neighbours' counts and shares take in part of that weight.", "The empty d shell of Sr is projected on for the shares, and not for the counts.", "The d shells of Sr and Y are wide enough to take in part of the neighbours' states, so their weight in the filled states can be too high.", "These states are calculated without spin–orbit coupling, which would split Br 4p.", "The remaining notes are on the crystal's structure and ground state.", "The gap of a halide in r²SCAN+rVV10 is typically 25 to 35% too narrow, by our tests."], "values": {"filled_shells": {"K 3p": {"electrons_per_atom": 6.0, "centre_eV": -11.48, "lower_mark_eV": -11.6, "upper_mark_eV": -11.4}, "Y 4d": {"electrons_per_atom": 1.6, "centre_eV": null, "lower_mark_eV": null, "upper_mark_eV": -1.1}, "Br 4p": {"electrons_per_atom": 5.6, "centre_eV": -1.16, "lower_mark_eV": -2.2, "upper_mark_eV": -0.3}}, "shares_within_0.3_eV_of_the_valence_band_top_percent": {"Br 4p": 96, "Sr 4d": 2, "the rest": 1}, "shares_within_0.3_eV_of_the_conduction_band_bottom_percent": {"Y 4d": 81, "Br 4p": 8, "Sr 4d": 5, "the rest": 6}, "shares_of_the_highest_filled_state_percent": {"Br 4p": 96, "Sr 4d": 2, "the rest": 1}, "shares_of_the_lowest_empty_state_percent": {"Y 4d": 77, "Sr 4d": 9, "Br 4p": 7, "the rest": 7}}, "structure": {"cell": {"a": 6.713, "b": 9.208, "c": 7.043, "beta": 89.88}, "sites": [["K", "1a", 0, 0, 0], ["Sr", "2l", 0.5, 0.2488, 0.5], ["Y", "1b", 0, 0.5, 0], ["Br", "2m", 0.2538, 0, 0.6326], ["Br", "2n", 0.2392, 0.5, 0.6647], ["Br", "4o", 0.243, 0.2833, 0.1465]], "relaxed_in": "r²SCAN+rVV10", "starting_structure": "a calculated one from the Alexandria database"}, "ground_state": {"method": "r²SCAN+rVV10", "program": "our DFT code", "energy_above_hull_meV_per_atom": 61, "magnetic_order": "none"}, "notes_on_the_results": {"notes": ["Part of Y 4d lies far down, among the s bands, which pull its lower mark down to −13.0 eV, and can pull its centre too, which comes out at −2.94 eV, so neither is given as a value.", "The highest energy at which K 3p holds most of the states is −11.40 eV, and the next band begins 8.50 eV above that."]}, "run_times": {"this_property": ["Our DFT code, r²SCAN+rVV10 single point with density of states, 2 runs (12 atoms, 48 k-points, 432-point k-mesh for the density of states): 47 to 54 s each on 16 vCPUs (Intel Xeon).", "Of these, the runs added for the analysis of the shells (methods run: r²SCAN+rVV10) used 13 vCPU-minutes.", "Of these, the runs added for the analysis of the band edges (methods run: r²SCAN+rVV10) used 14 vCPU-minutes.", "A calculation may also rest on runs that weren't added for it."]}}